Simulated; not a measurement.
{"material": "amorphous Hf₄₄Ta₂₉Al₂₂Sc₅ oxide", "family": "amorphous high-κ oxides", "design": {"base": "Hf", "second": "Ta", "second_percent": 29, "third": "Al", "third_percent": 22, "fourth": "Sc", "fourth_percent": 5, "nitrogen": 0}, "nominal_atomic_percent": {"Al": 7.31, "Hf": 14.62, "O": 66.78, "Sc": 1.66, "Ta": 9.63}, "method": "The learned potential PET-MAD-S 1.6 cooled 6 melts of about 99 atoms (starting temperature 4100 to 4500 K) at 91 to 99 K/ps, with its pressure corrected to DFT's, to 45% of their starting temperature, and then to 300 K in a few ps. r²SCAN+rVV10 then relaxed each glass's atoms and volume at 0 K. Springs kept the hot anions from pairing. So fast a quench leaves more disorder than a real glass has, and the composition may really crystallise or unmix. VASP then calculated the cells in r²SCAN+rVV10 at one k-point, without spin. A cell counts as relaxed if no force is over 0.15 eV/Å. A learned potential proposes how the ions follow a strain or a field, and directions in which it slides are pinned. That can leave one cell's modulus a fifth too high. The moduli are Voigt's averages, an upper bound. Neighbours are counted within 1.32 times the cation's usual distance to its three nearest anions, and their means are over the cations. The mean bond length averages each kind of bond's median. The formation energy is from the elements' crystals and molecules, whose runs had their own cutoff and k-meshes, with no correction. The electrons' responses are plain r²SCAN's. The spectrum is of independent electrons on a finer mesh, with the empty bands raised by HSE06's shift. Tauc's line is fitted where α is 30,000 to 200,000 per cm, and no gap is given where it ends well below the cells' lowest transitions. The index is at 633 nm, from ε∞ in a finite field, with that spectrum's dispersion.", "check_against_measurements": {"summary": "Against measurements on dense films and bulk glasses of oxides and oxynitrides, this method's mean error, and its root-mean-square error in a change, were: density 1% low and 5% (45 cases); Young's modulus 18% low and 21% (29 cases); index 1% high and 3% (34 cases); dielectric constant κ 3% low and 37% (76 cases); Tauc gap 13% low and 23% (31 cases, and 1 with no value). Over amorphous materials of all sorts, they were 1% high and 2% for 50 bond lengths, and 1% high and 13% for 53 coordination numbers. No formation energy or thermal conductivity was compared.", "properties": {"density": {"bar": "met", "least_change_taken_as_resolved": "12%"}, "Young's modulus": {"bar": "missed, with an error in a change of 21% (23% among films), against a bar of 11% and 64% for predicting no change", "least_change_taken_as_resolved": "26%"}, "refractive index": {"bar": "missed, with an error in a change of 4.1% among films, against a bar of 3.5% and 19% for predicting no change", "least_change_taken_as_resolved": "7%"}, "dielectric constant κ": {"bar": "missed, with an error in a change of 37% (45% among films), against a bar of 15% and 90% for predicting no change", "least_change_taken_as_resolved": "57%"}, "Tauc gap": {"bar": "missed, with an error in a change of 23%, against a bar of 9% and 39% for predicting no change", "least_change_taken_as_resolved": "26%"}, "mean bond length": {"bar": "missed, with an error in a change of 2.7% among films, against a bar of 2% and 22% for predicting no change", "least_change_taken_as_resolved": "4%"}, "mean coordination number": {"bar": "missed, with an error in a change of 13% (15% among films), against a bar of 10% and 69% for predicting no change", "least_change_taken_as_resolved": "17%"}}}, "density_g_per_cm3": {"mean": 7.764, "standard_error": 0.135, "cells": 6}, "youngs_modulus_gpa": {"mean": 132.86, "standard_error": 5.484, "cells": 6}, "refractive_index": {"mean": 2.042, "standard_error": 0.024, "cells": 4}, "static_dielectric_constant": {"mean": 17.353, "standard_error": 1.274, "cells": 4}, "tauc_gap_ev": {"mean": 4.978, "standard_error": 0.088, "cells": 4}, "mean_coordination": {"mean": 5.863, "standard_error": 0.071, "cells": 6}, "mean_bond_length_angstrom": {"mean": 2.02, "standard_error": 0.007, "cells": 6}, "formation_energy_ev_per_atom": {"mean": -3.402, "standard_error": 0.006, "cells": 6}, "reuss_lower_bound_on_youngs_modulus_gpa": 118.525, "neighbours": {"Al": {"O": {"number": 4.628, "median_distance_angstrom": 1.806}}, "Hf": {"O": {"number": 6.402, "median_distance_angstrom": 2.106}}, "O": {"Al": {"number": 0.503, "median_distance_angstrom": 1.806}, "Hf": {"number": 1.407, "median_distance_angstrom": 2.106}, "Sc": {"number": 0.159, "median_distance_angstrom": 2.128}, "Ta": {"number": 0.848, "median_distance_angstrom": 1.984}}, "Sc": {"O": {"number": 6.3, "median_distance_angstrom": 2.128}}, "Ta": {"O": {"number": 5.895, "median_distance_angstrom": 1.984}}}, "spectrum": {"note": "Near and below the gap it includes the defect states that so fast a quench leaves.", "photon_energy_ev": [4.0, 4.5, 5.0, 5.5, 6.0, 6.5, 7.0, 7.5, 8.0], "epsilon_2": [0.0, 0.0, 0.061, 0.387, 1.28, 2.689, 3.711, 4.336, 4.637]}, "notes_on_the_results": {"remarks": ["HSE06's highest filled and lowest empty levels at Γ, which may be a defect's, lie 4.86, 4.91, 4.72, 5.14 eV apart in the cells. It puts the six levels on each side of the gap 1.11 eV further apart, on average, than r²SCAN does.", "Tauc's line is fitted to the cells' mean r²SCAN spectrum of independent electrons, raised by that much, where α is 30,000 to 200,000 cm⁻¹. α first reaches 10,000 cm⁻¹ at 5.15 eV and 100,000 cm⁻¹ at 5.85 eV.", "The cells' own indices are 2.031, 2.084, 2.074, 1.976, and those cells' mean density is 7.747 g/cm³."]}, "run_times": ["melt and quench on the learned potential PET-MAD-S 1.6 (with VASP's single points, to correct its pressure), 6 runs (96 to 102 atoms): 6,196 to 7,152 s each on 4 vCPUs (AMD EPYC).", "r²SCAN+rVV10 relaxation in VASP, 6 runs (96 to 102 atoms): 322 to 759 s each on 16 vCPUs (AMD EPYC, Intel Xeon).", "r²SCAN response to a field in VASP, 4 runs (96 to 102 atoms): 909 to 2,084 s each on 16 vCPUs (AMD EPYC, Intel Xeon).", "r²SCAN+rVV10 force constants in VASP, 4 runs (96 to 102 atoms): 874 to 1,953 s each on 16 vCPUs (AMD EPYC, Intel Xeon).", "r²SCAN+rVV10 elastic constants in VASP, 6 runs (96 to 102 atoms): 818 to 1,471 s each on 16 vCPUs (AMD EPYC, Intel Xeon).", "HSE06 levels in VASP, 4 runs (96 to 102 atoms): 214 to 593 s each on 16 vCPUs (AMD EPYC, Intel Xeon).", "r²SCAN optical spectrum in VASP, 4 runs (96 to 102 atoms): 510 to 777 s each on 16 vCPUs (AMD EPYC, Intel Xeon)."]}